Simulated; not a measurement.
{"formula": "Sc8Ga2Al", "space_group": "Immm", "property": "magnetic moments under pressure", "method": {"name": "r²SCAN, from cells of slightly less and more volume with the shape and atoms relaxed, at 0 K", "program": "dft", "known_error": "In our tests of r²SCAN on three strongly magnetic metals, the net moment's fall with pressure was within 12% of the measured one in two of them, but three times too small in YFe₂, and in 29 crystals whose d ln m/d ln V was 1 or more, another meta-GGA found no magnetic order in half, and typically differed by a factor of two in the rest."}, "notes": ["The remaining notes are on the crystal's structure and ground state.", "r²SCAN can give a metal moments that are too large, or that the real one lacks, and can choose the wrong order."], "caution": "Some of these results are doubtful; see the notes after them.", "structure": {"cell": {"a": 4.589, "b": 7.482, "c": 13.867}, "sites": [["Sc", "4g", 0, 0.2987, 0], ["Sc", "4i", 0, 0, 0.1488], ["Sc", "8l", 0, 0.2166, 0.3444], ["Ga", "4j", 0.5, 0, 0.3063], ["Al", "2b", 0, 0.5, 0.5]], "relaxed_in": "r²SCAN", "starting_structure": "a calculated one from the Alexandria database"}, "values": {"log_moment_slope_with_log_volume": 0.25, "hydrostatic_bulk_modulus_GPa": 67.3}, "ground_state": {"method": "r²SCAN", "program": "dft", "energy_above_hull_meV_per_atom": 75, "magnetic_order": "antiferromagnetic"}, "notes_on_the_results": {"notes": ["With 2% less and more volume (steps of 0.02 in ln V), and the shape and atoms relaxed, in the same magnetic order, the pressure changes by +1.39 and −1.30 GPa, which is a bulk modulus of 67.3 GPa. Each 1% of volume changes a by 0.29%, b by 0.36% and c by 0.35%.", "The integral of the spin density's size, which is 0.49 μB per atom, changes by −0.50% when squeezed and by +0.50% when stretched, so d ln m/d ln V is 0.25.", "Its elastic constants didn't settle whether the structure is mechanically stable, and these results are for it with its symmetry kept."]}, "run_times": {"this_property": ["r²SCAN relaxation in a fixed cell, 6 runs (22 atoms, 210 k-points, spin-polarised): from 1.8 min (1 step) to 4.4 min (4 steps) on 16 vCPUs (Intel Xeon), summing to 18 min."]}}